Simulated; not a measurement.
{"formula": "V4O7", "space_group": "P-1", "property": "relaxed structure and ground state", "method": {"name": "AM05", "program": "VASP 6.6.1", "in_general": "The crystal is relaxed with density functional theory in VASP, a plane-wave PAW code, using AM05, a GGA functional, with spin. DFT starts from a learned potential's guess (PET-MAD or PET-OMat) where that lies near the starting structure, and from the starting structure too where the guess goes far. A few collinear magnetic orders are tried wherever a moment survives, and the relaxation keeps the starting symmetry unless such an order lowers it. All this is at 0 K, for perfectly ordered crystals, without zero-point energy, spin–orbit coupling, a Hubbard U or long-range dispersion forces. VASP gives the energies, forces and stresses, and our own optimiser moves the atoms and the cell, with the stress corrected for the finite cutoff.", "caveats": ["The ground state's runs didn't search the filling of the open d or f shell, so a state of lower energy, perhaps with a gap, may have been missed."]}, "structure": {"cell": {"a": 5.38, "b": 6.646, "c": 7.052, "alpha": 63.93, "beta": 69.08, "gamma": 73.37}, "sites": [["V", "2i", 0.1338, 0.0885, 0.2936], ["V", "2i", 0.1976, 0.1005, 0.7704], ["V", "2i", 0.2508, 0.6587, 0.5801], ["V", "2i", 0.3122, 0.6259, 0.0682], ["O", "2i", 0.0223, 0.1745, 0.0219], ["O", "2i", 0.0945, 0.3976, 0.255], ["O", "2i", 0.17, 0.771, 0.2989], ["O", "2i", 0.2422, 0.9632, 0.5616], ["O", "2i", 0.3509, 0.3411, 0.5954], ["O", "2i", 0.3908, 0.5416, 0.8297], ["O", "2i", 0.4736, 0.898, 0.8697]], "relaxed_in": "AM05", "starting_structure": "a measured one from the Crystallography Open Database", "before_relaxation": {"space_group": "P-1", "cell": {"a": 5.514, "b": 6.797, "c": 7.004, "alpha": 63.97, "beta": 70.7, "gamma": 75.46}, "sites": [["V", "2i", 0.1816, 0.0997, 0.2593], ["V", "2i", 0.1856, 0.104, 0.7573], ["V", "2i", 0.2655, 0.6385, 0.5852], ["V", "2i", 0.296, 0.6242, 0.0789], ["O", "2i", 0.0247, 0.1714, 0.0194], ["O", "2i", 0.092, 0.4056, 0.254], ["O", "2i", 0.1695, 0.7746, 0.2974], ["O", "2i", 0.2045, 0.95, 0.5675], ["O", "2i", 0.3571, 0.328, 0.5918], ["O", "2i", 0.3945, 0.5276, 0.8405], ["O", "2i", 0.4582, 0.8896, 0.8714]]}}, "values": {"volume_Å3_per_atom": 9.5, "density_g_per_cm3": 5.02, "band_gap_eV": 0.0, "magnetic_order": "ferromagnetic", "net_spin_moment_μB_per_formula_unit": 0.98, "largest_atomic_spin_moment_μB": 0.41}, "measured": ["Measured at an unlisted temperature: a = 5.514 Å, b = 6.797 Å, c = 7.004 Å, α = 63.97°, β = 70.70° and γ = 75.46° (Marezio et al., Journal of Solid State Chemistry 6, 419, 1973; COD 1528718). The relaxed volume is 5.4% smaller. In the measured cell, the relaxed fractional coordinates put every atom within 0.30 Å of its measured place."], "notes_on_the_results": {"notes": ["Relaxed V₄O₇: space group P-1, 22 atoms in the primitive cell, 9.50 Å³ per atom, 5.02 g/cm³", "Neighbours: V1 has 6 O at 1.91 to 2.05 Å and 1 V at 2.43 Å [VO₆ octahedron, angles 81 to 100°]. V2 has 6 O at 1.75 to 2.13 Å [VO₆ octahedron, uneven bonds, angles 78 to 102°]. V3 and V4 have 6 O at 1.85 to 2.06 Å and 1 V at 2.43 Å [VO₆ octahedron, uneven bonds, angles 80 to 102°]. O1 and O3 have 4 V at 1.89 to 2.13 Å. O2 and O6 have 3 V at 1.85 to 1.92 Å. O4 has 4 V (1 at 1.93, 1 at 1.96 and 2 at 1.97 Å). O5 has 3 V (1 at 1.75, 1 at 1.99 and 1 at 2.06 Å). O7 has 3 V (1 at 1.81, 1 at 1.95 and 1 at 2.02 Å).", "Elemental O couldn't be calculated in AM05, so there is no formation energy.", "Magnetism: undecided, since the lowest states are too close to rank with confidence. One has a net moment of 6.0 μB per formula unit, and the results here are for another, which is ferromagnetic, with a net moment of 0.98 μB per formula unit (μ₀M = 0.109 T). The pairs that O bridges at over 140° are V–O–V at 3.57 Å (143 to 145°). The moments within atomic spheres, whose radii are about 0.4 of each atom's shortest bond and so grow with it, are V1 −0.11, V2 0.41, V3 0.24, V4 0.23 μB.", "This is the lowest state found from 32 collinear starts. On one structure close to the final one, rougher runs with fewer k-points give the states these energies in meV per magnetic atom, by the share of pairs that are opposed: parallel, 0; all of V4–V4 at 2.43 Å and all of V2–V2 at 4.48 Å (0.3 μB on only 2/3 of the V), +7.3; all of V2–V2 at 4.48 Å (0.3 μB on only 1/3 of the V), +7.8. With each relaxed and with the full k-points, the best other state lies 6.0 meV per magnetic atom higher. The atoms that count as magnetic here are 3/4 of the V.", "Band gap (AM05): none, so it is a metal. The density of states at the Fermi level, averaged over about 0.1 eV, is 0.43 per eV per atom. Its spin polarisation is 80%, in favour of the majority spin. It is on the verge of being a half-metal, and isn't counted as one: the minority spin has a gap of 0.10 eV, with the Fermi level within 0.05 eV of its upper edge."]}, "run_times": {"this_calculation": ["The learned potential PET-OMat, first guess at the structure, which DFT may not use (22 atoms): 8 s on 4 vCPUs (Intel Xeon).", "VASP, AM05 single point, 41 runs: from 2.0 min (22 atoms, 36 k-points, spin-polarised, light settings) to 46 min (44 atoms, 120 k-points, spin-polarised) on 32 vCPUs, summing to 5.5 h.", "The learned potential PET-OMat, finite-difference Hessian to precondition DFT's relaxation, 12 runs: from 11 s to 16 s (both of those: 22 atoms) on 4 vCPUs, summing to 2.6 min.", "VASP, AM05 relaxation, 11 runs: from 17 min (22 atoms, 100 k-points, spin-polarised, 3 steps) to 2.6 h (22 atoms, 100 k-points, spin-polarised, 24 steps) on 32 vCPUs, summing to 12 h.", "VASP, AM05 relaxation, unconverged (22 atoms, 100 k-points, spin-polarised, 26 steps): 3.3 h on 32 vCPUs (AMD EPYC).", "VASP, AM05 single point with band energies (22 atoms, 240 k-points, bands at 422 k-points, spin-polarised): 54 min on 32 vCPUs (AMD EPYC).", "Together these used 692 vCPU-hours."]}}